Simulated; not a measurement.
{"fragment": "CH2CCH2", "formula": "C3H4", "covered_by": "Si*, 3 in the cell, or 2.6 a nm²", "face": "NiSi₂(111)", "about": "Part of a network of reactions for the thermal atomic layer deposition of NiSi2 on itself. The slab was cut from the crystal at rev-vdW-DF2's lattice (a = 5.437 Å), and is 10.9 Å thick, with its lowest 50% of atoms held and Si outermost. In rev-vdW-DF2 it had the lowest surface energy of 18 endings of 9 low-index faces that aren't polar, each in its smallest cell, at chemical potentials midway between those of the film's equilibria with its two neighbouring solids. In rev-vdW-DF2's tests of this slab with Cl, CO and an adatom, a finer k-mesh than the energies' moved an energy of adsorption by up to 0.02 eV (2.5%), a wider cell (where the site was the same) by 0.009 eV (1.1%), and more held layers by 0.01 eV (1.2%), where the percentages are of those energies' mean size.", "method": "Plane-wave PAW DFT in our DFT code. rev-vdW-DF2 made the structures and vibrations, from starts that learned potentials proposed, and r²SCAN+rVV10, optB88-vdW and RPBE are single points on those structures. optB88-vdW is close kin to rev-vdW-DF2, so their agreement shows little. RPBE has no dispersion, so it binds large fragments too weakly, to the slab and to each other. A star marks what is adsorbed. Energies are electronic, with no zero-point energy unless they say so. PET-MAD ran with D3 dispersion. The slab is Ni36Si72, with its lowest 54 atoms held, in a cell of 1.15 nm² by 27.5 Å, with a dipole correction. Its k-mesh is 2×2 shifted for structures and 3×3 shifted for energies, which are extrapolated from a Gaussian smearing of 0.2 eV. Each energy had a search for lower electronic states. rev-vdW-DF2's also tested for a magnet, and the other methods have spin only where it found one. In a bond or a structure the slab's atoms are marked (s) and the layer's (l), and z is from the slab's highest atom under the layer alone. Atoms count as bonded within 1.22 times the sum of their covalent radii plus 0.1 Å, and hollows of different stacking aren't told apart. Wavenumbers are with the slab held still, so by the reduced mass the stretch of a bond to one of its atoms is too low, by up to about half where that atom is much the lighter. The layer is held still too, so the stretch of a heavy atom's bond to one of its light atoms can be several times too low. The layer serves as the surface. Its atoms stay near their places in the lowest arrangement found in which all touch the slab, and none of the slab's moves by over about 1.8 Å. Each energy is taken against that layer alone. Whatever the equation names is added to the whole layer. Whether such a layer would form, or last at a process's temperature, isn't tested here.", "the_layer_alone_in_rev-vdW-DF2": {"copies_by_their_bonds": {"Si to 1 Ni and 3 Si": 3}}, "known_errors": ["Against 9 binding energies of H, O and small molecules on Ru, Rh and Ir, derived from measurements, the mean absolute error was 0.33 eV (29% of the mean size) in rev-vdW-DF2, 0.49 (43%) in r²SCAN+rVV10, 0.33 (29%) in optB88-vdW and 0.29 (25%) in RPBE. In rev-vdW-DF2, all of them were too strong. RPBE's error is mostly that of NH₃ and two alkanes, which it binds too weakly or not at all. In rev-vdW-DF2, 7 differences between them of over 0.2 eV (0.61 on average) were 25% off, and 100% had the right sign. So rev-vdW-DF2 missed our pass mark (0.2 eV and 25%, with differences under 50% off and 85% right in sign). Trends between faces are barely tested. No measured case had a halogen, a precursor or a large ligand, or was on Mo or a compound.", "That check is of clean faces. Among spectators only two values were checked, water's binding among O on Ru and CO's barrier to burning among O on Rh (with 0.44 of a layer, against the measured 0.5), and the mean absolute error was 0.18 eV (20% of the mean size) in rev-vdW-DF2, 0.33 (37%) in r²SCAN+rVV10, 0.18 (21%) in optB88-vdW and 0.27 (30%) in RPBE. These are too few for a pass.", "A lower arrangement may exist. A fragment that is no step's reactant has seldom had such a start.", "Of 161 random states and tops on covered faces, a search twice as long from another seed found one lower by over 0.1 eV for 29 (18%), by 1.12 eV at most, and only a higher one for 25. It found one for 1 of the 2 that had none.", "In 14 random cases with no spin in the narrower cells, VASP's r²SCAN+rVV10 gave the saddles' heights over their two ends within 0.008 eV of this program's on average (1.0% of their mean size), and 0.04 eV at worst."], "search": "The learned potential PET-MAD relaxed 112 starts, and then 64 changes to the lowest. Another learned potential relaxed the lowest again, with more starts. DFT relaxed 2 of the proposed structures.", "reaction": "CH2CCH2(g) → CH2CCH2*", "its_energy_eV": {"covered": {"rev-vdW-DF2": -2.03, "r²SCAN+rVV10": -2.44, "optB88-vdW": -1.94, "RPBE": -1.28, "range": "1.16 eV, 60% of their mean size (0.50 eV without RPBE)", "signs": "agree"}, "clean": {"rev-vdW-DF2": -2.04, "r²SCAN+rVV10": -2.32, "optB88-vdW": -1.99, "RPBE": -1.17}}, "rise_from_the_clean_face_eV": {"rev-vdW-DF2": 0.02, "r²SCAN+rVV10": -0.12, "optB88-vdW": 0.05, "RPBE": -0.11, "range": "0.17 eV, of values near zero (0.17 eV without RPBE)", "signs": "differ"}, "in_rev-vdW-DF2": {"bonded": "C to 1 Si (×2)", "bonded_on_the_clean_face": "C to 1 Si (×2); C to 1 Ni and 1 Si", "bonds_to_the_slab_Å": {"C1–Si(s)": [1.94], "C4–Si(l)": [1.89]}, "own_bonds_Å": {"C1–H2": 1.1, "C1–H3": 1.11, "C1–C4": 1.5, "C4–C5": 1.34, "C5–H6": 1.09, "C5–H7": 1.09}, "bader_charge_e": -1.22, "bader_charges_e": {"C1": -0.6, "H2": 0.03, "H3": 0.03, "C4": -0.69, "C5": -0.04, "H6": 0.03, "H7": 0.03}, "work_function_eV": {"the_layer_alone": 5.08, "with_it": 4.71}, "structure_Å": "C1 0.00 0.00 1.54; H2 -0.92 -0.17 2.12; H3 0.59 -0.94 1.57; C4 0.80 1.14 2.09; C5 0.45 1.83 3.19; H6 1.04 2.67 3.56; H7 -0.45 1.57 3.75; Si(s) -0.43 0.13 -0.35; Si(l) 2.26 1.70 1.02"}, "doubts": ["Some of these results are doubtful; see the notes after them."], "notes_on_the_results": {"doubts": ["CH2CCH2* moves an atom of the slab or the layer by 1.0 Å, so it doesn't simply lie on the face as that was cut."]}, "run_times": ["a search for a fragment's layers with the learned potential PET-MAD (129 atoms): 3,088 s on 16 vCPUs (AMD EPYC).", "anneals by molecular dynamics, and relaxations with a learned potential, and not DFT (111 atoms): 135 s on one shared H100.", "relaxations with a learned potential, and not DFT, 2 runs (111 to 118 atoms): 1 to 9 s each on one shared H100.", "rev-vdW-DF2 relaxation of a slab in our DFT code, 6 runs (111 to 118 atoms): 56 to 93 s each on 16 vCPUs (AMD EPYC).", "rev-vdW-DF2 single point on a slab in our DFT code, with a search for lower electronic states, 4 runs (111 to 118 atoms): 23 to 450 s each on 16 vCPUs (AMD EPYC).", "a search for a fragment's poses with the learned potential PET-MAD (118 atoms): 807 s on 16 vCPUs (Intel Xeon).", "r²SCAN+rVV10 single point on a slab in our DFT code, with a search for lower electronic states, 2 runs (111 to 118 atoms): 289 to 402 s each on 16 vCPUs (AMD EPYC).", "optB88-vdW single point on a slab in our DFT code, with a search for lower electronic states, 2 runs (111 to 118 atoms): 70 to 89 s each on 16 vCPUs (AMD EPYC, Intel Xeon).", "RPBE single point on a slab in our DFT code, with a search for lower electronic states, 2 runs (111 to 118 atoms): 74 to 87 s each on 16 vCPUs (AMD EPYC, Intel Xeon).", "rev-vdW-DF2 force constants of an adsorbate by finite differences in our DFT code, 2 runs (118 atoms): 410 to 519 s each on 16 vCPUs (AMD EPYC)."]}